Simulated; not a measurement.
{"formula": "Cd2Sn2As3P", "space_group": "C2", "property": "quasiparticle band gap", "method": {"name": "G₀W₀ from HSE06, without phonons or spin–orbit coupling, but for the values that name the coupling", "program": "dft", "known_error": "In our tests on six crystals whose gaps in r²SCAN are too narrow to start from, G₀W₀ from HSE06 without spin–orbit coupling was 0.1 to 0.5 eV wider than the measured gap."}, "notes": ["For the gap with spin–orbit coupling, each band edge is moved as the coupling moves it in r²SCAN.", "The DFT code gives the quasiparticle levels, and our own scripts extrapolate them in plane waves and k-points and interpolate them onto a denser mesh of k-points."], "values": {"band_gap_eV": 0.59, "gap_type": "direct", "valence_top_at": "Γ", "conduction_bottom_at": "Γ", "least_direct_gap_eV": 0.59, "numerical_error_eV": 0.07, "quasiparticle_weight_at_valence_top": 0.75, "quasiparticle_weight_at_conduction_bottom": 0.77, "gap_between_the_same_states_in_HSE06_eV": 0.51, "gap_between_the_same_states_with_bare_exchange_eV": 4.9, "band_gap_with_spin_orbit_eV": 0.54, "least_direct_gap_with_spin_orbit_eV": 0.54}, "structure": {"cell": {"a": 13.291, "b": 6.078, "c": 6.041, "beta": 116.77}, "sites": [["Cd", "4c", 0.1203, 0, 0.8598], ["Sn", "4c", 0.1243, 0.4888, 0.3771], ["As", "2a", 0, 0.7384, 0], ["As", "4c", 0.2503, 0.7401, 0.7495], ["P", "2b", 0, 0.2547, 0.5]], "relaxed_in": "r²SCAN+rVV10", "starting_structure": "a calculated one from the Open Quantum Materials Database"}, "ground_state": {"method": "r²SCAN+rVV10", "program": "dft", "energy_above_hull_meV_per_atom": 2, "band_gap_eV": 0.18, "band_gap_with_spin_orbit_eV": 0.13, "magnetic_order": "none"}, "notes_on_the_results": {"notes": ["On 75 k-points, with the screening and the empty bands cut off at 100 eV, G₀W₀'s gap is an unconverged 0.61 eV. Extrapolating the mesh, from 32 and 75 points, changes that by +0.05 eV. Extrapolating the basis, by runs with harder PAW files and cutoffs of up to 260 eV on a coarser mesh, and by a remainder that is fitted to higher cutoffs in small cells, changes it by −0.06 eV. The numerical error is about ±0.07 eV, mostly from the basis.", "With the coupling, r²SCAN's least direct gap is 0.15 eV. Its bands are taken not to be inverted, since the states on the gap's two sides don't exchange their weights on the elements."]}, "run_times": {"this_property": ["G₀W₀@HSE06 quasiparticle energies with their ground state, 4 runs (8 atoms): from 21 s (4 k-points, 599 bands, 105 eV screening cutoff) to 62 s (4 k-points, 2,141 bands, 260 eV screening cutoff) on 16 vCPUs (AMD EPYC), summing to 2.8 min.", "G₀W₀@HSE06 quasiparticle energies with their ground state (8 atoms, 75 k-points, 554 bands, 100 eV screening cutoff): 1.7 min on 60 vCPUs (AMD EPYC).", "G₀W₀@HSE06 quasiparticle energies with their ground state (8 atoms, 4 k-points, 554 bands, 100 eV screening cutoff): 30 s on 4 vCPUs (AMD EPYC).", "r²SCAN+rVV10 single point with band energies, 2 runs (8 atoms, 120 k-points): 14 s (bands at 23 k-points) and 15 s (bands at 2 k-points) on 4 vCPUs.", "r²SCAN single point, 2 runs (8 atoms): 8 s (50 k-points) and 39 s (200 k-points) on 4 vCPUs (Intel Xeon).", "r²SCAN single point with band energies, 5 runs (8 atoms): from 8 s (75 k-points, bands at 6 k-points) to 57 s (120 k-points, bands at 157 k-points) on 4 vCPUs, summing to 1.7 min.", "r²SCAN+SOC single point with band energies, 2 runs (8 atoms, 75 k-points): 13 s (bands at 6 k-points) and 38 s (with a search for the band edges over many further k-points) on 16 vCPUs (AMD EPYC).", "Together these used 2.9 vCPU-hours."]}}